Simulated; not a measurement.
{"formula": "IrZn", "space_group": "P-6m2", "property": "electric field gradients and quadrupole couplings", "method": {"name": "r²SCAN", "program": "dft", "known_error": "These runs use's own PAW data, which differ from the ground state's."}, "notes": ["The gradients are for atoms at rest. Vzz is the tensor's principal value of largest size. A coupling is the size of eQVzz/h, for the isotope's tabulated quadrupole moment Q (Stone, IAEA, INDC(NDS)-0833, 2021).", "Spin–orbit coupling is left out, which can move the gradients at and beside Ir. In our tests it moved some heavy elements' by next to nothing, and Bi's in Bi₂Se₃ by over half."], "caution": "Some of these results are doubtful; see the notes after them.", "values": {"sites": {"Ir": {"Vzz_1e21_V_per_m2": 2.2, "asymmetry": 0.0, "Vzz_axis": "along c", "isotope": "191Ir", "quadrupole_coupling_size_MHz": 43.5, "highest_NQR_line_MHz": 21.7}, "Zn": {"Vzz_1e21_V_per_m2": -7.26, "asymmetry": 0.0, "isotope": "67Zn", "quadrupole_coupling_size_MHz": 21.4, "highest_NQR_line_MHz": 6.43}}}, "structure": {"cell": {"a": 2.776, "c": 4.146}, "sites": [["Ir", "1a", 0, 0, 0], ["Zn", "1d", "1/3", "2/3", 0.5]], "relaxed_in": "r²SCAN", "starting_structure": "a calculated one from the Materials Project"}, "ground_state": {"method": "r²SCAN", "program": "dft", "energy_above_hull_meV_per_atom": 20, "magnetic_order": "none"}, "notes_on_the_results": {"notes": ["At Ir, a coarser mesh of k-points changes the gradient by 22%.", "By Löwdin's projections in the DFT code, Ir's d orbitals hold 8.26 electrons, and dxy + dx²−y² − (dxz + dyz)/2 − dz² is −0.50, with z along the axis of Vzz. These counts move charge from anions to cations, so they compare only between sites with like neighbours, and to about 0.03 electron. A positive imbalance makes Vzz more positive, but uneven p orbitals, which aren't counted, often outweigh it.", "The gradient at Ir is less sure than the known error says.", "At Zn, a coarser mesh of k-points may change the gradient by up to a quarter, or by 0.04 × 10²¹ V/m² where it is small.", "The remaining notes are on the crystal's structure and ground state.", "The crystal lies 20 meV per atom above another structure of this formula, one from OQMD in space group C2/m.", "Spin–orbit coupling takes the ground state's density of states at the Fermi level from 0.37 to 0.46 per eV per atom."]}, "run_times": {"this_property": ["r²SCAN single point with electric field gradients (2 atoms, 43,200 k-points): 67 s on 4 vCPUs (Intel Xeon).", "r²SCAN single point with electric field gradients on a coarser k-mesh as a check (2 atoms, 16,820 k-points): 18 s on 4 vCPUs (Intel Xeon).", "r²SCAN single point (2 atoms, 9,216 k-points): 19 s on 4 vCPUs (AMD EPYC).", "Together these used 6.9 vCPU-minutes."]}}